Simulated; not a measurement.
{"formula": "HgMnTe2", "space_group": "R3m", "property": "optical response and colour of a metal", "method": {"name": "r²SCAN+rVV10", "program": "dft", "known_error": "In our tests on 21 metals, its reflectance near 633 nm missed the measured one by 4 percentage points in the median, but by 19 to 28 in copper, TiN and AuAl₂, and in an earlier test by 38 in VN."}, "notes": ["The spectrum is that of independent particles, without local fields or spin–orbit coupling. The free electrons' damping isn't calculated, but taken as 0.1 eV. The transitions between bands are smeared by 0.1 eV, and their lifetimes, which would smooth peaks and dips, are left out.", "A reflectance is a flat surface's at normal incidence, and the colour is that of its mirror reflection in daylight. They and ε are means over polarisations. The film is free-standing and has that mean ε, and the sunlight is AM1.5G. The sphere is far smaller than the wavelength, and a value for a range is a mean over photon energy.", "These are the figures of the magnetic order that is given, and can change much with that order. The plasma energy and colour can be far off if the moments are false.", "The lowest plasmon is taken as the first energy at which ε₁ rises through zero with an ε₂ under 2, or under 5 if that zero is sharp. The strongest peak of energy loss can lie far higher. Over 8 eV ε₁ often grazes zero, so the plasmon can be many eV wide, and another zero could have counted. Its energy hasn't been tested against measurement.", "The remaining notes are on the crystal's structure and ground state.", "r²SCAN+rVV10 can give a metal moments that are too large, or that the real one lacks, and can choose the wrong order."], "caution": "The crystal's structure or ground state is in some doubt; see the notes after the results.", "values": {"unscreened_plasma_energy_of_free_electrons_eV": 3.51, "least_unscreened_plasma_energy_over_polarisations_eV": 3.39, "polarisation_of_plasmon_and_onset": "none, as they are those of the mean ε", "lowest_plasmon_eV": 15.51, "interband_onset_eV": null, "reflectance_percent": {"450 nm": 44, "550 nm": 42, "633 nm": 47, "650 nm": 48}, "permittivity_at_633_nm": {"ε1": -0.28, "ε2": 13}, "interband_ε2": {"0.5 eV": 31, "0.75 eV": 17, "1 eV": 14, "1.25 eV": 20, "1.5 eV": 23, "2 eV": 12, "3 eV": 10, "5 eV": 7.2}, "plasmonic_quality_−ε1/ε2_at_633_nm": 0.02, "colour_CIELAB": {"L*": 72, "a*": 1, "b*": 0, "C*": 1}, "sunlight_absorbed_by_an_opaque_piece_percent": 50, "daylight_through_a_10_nm_film_percent": 35, "width_of_hyperbolic_range_eV": 0.0, "absorption_of_a_small_sphere_in_water_um2_per_um3": {"400 to 700 nm": 20, "700 to 1350 nm": 6.8}, "mean_interband_ε2_from_800_to_2500_nm": 19}, "structure": {"cell": {"a": 3.9, "c": 24.53}, "sites": [["Hg", "3a", 0, 0, 0], ["Mn", "3a", 0, 0, 0.1683], ["Te", "3a", 0, 0, 0.5636], ["Te", "3a", 0, 0, 0.7722]], "relaxed_in": "r²SCAN+rVV10", "starting_structure": "a calculated one from the Alexandria database"}, "ground_state": {"method": "r²SCAN+rVV10", "program": "dft", "energy_above_hull_meV_per_atom": 103, "magnetic_order": "ferromagnetic"}, "notes_on_the_results": {"notes": ["The free electrons' plasma energy is 3.51 eV (3.6 across c and 3.4 along c). The mean ε₁ first rises through zero at 0.94 eV, but with an ε₂ of 15 that is too damped to count as a plasmon. The lowest zero that is sharp, or has little loss, is the plasmon at 15.51 eV.", "Up to 8 eV, the mean ε₂ of the transitions between bands has a local peak of 24 at 1.4 eV. It is already over 1 at 0.3 eV, the lowest energy that is looked at, so no onset is given. A clear window, in which it stays under 1 just above the plasmon, is looked for only where the plasmon lies under 5 eV.", "The absorption of a small sphere of it in water has no strong, clear peak between 0.5 and 5 eV, but rises to 61 μm² per μm³ by 5 eV. The sphere's plasmon needs ε₁ near −3.5 and a small ε₂.", "From 6.02 eV to 6.67 eV, ε₁ is negative for one polarisation and positive for another, and that is the widest of several such stretches. But to count as hyperbolic it has to be larger in size than ε₂ in both, and no such range is 0.05 eV wide. Within that stretch it comes nearest at 6.48 eV, where ε is 0.56 + 4.7i across c and −2.0 + 4.6i along c.", "The remaining notes are on the crystal's structure and ground state.", "The crystal's relaxation moved far from the starting structure.", "The crystal's strongest bonds, judged by their lengths, formed layers before its relaxation, and now form a three-dimensional network.", "Another structure of this formula, one built by analogy with a form of CdMnTe₂, in space group R3m too but with its atoms arranged differently, lies 80 meV per atom below the crystal."]}, "run_times": {"this_property": ["r²SCAN+rVV10 single point with independent-particle optics (4 atoms, 2,704 k-points, 1,352-point k-mesh for the optics, 72 bands, k·p interpolation between the k-points, spin-polarised): 73 s on 16 vCPUs (Intel Xeon)."]}}